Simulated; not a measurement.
{"material": "Hf0.5Zr0.5O2 with Ca on 6.25% of the cation sites and compensating vacancies on 3.12% of the O sites, as a (111) film at +2% biaxial strain", "wanted": "its permittivity, stiffness and piezoelectric constants", "series": ["Hf0.5Zr0.5O2 with n Ca on cation sites and n anion vacancies, in a cell of 32 formula units, as a (111) film at +2% strain: the number n changes", "Hf0.5Zr0.5O2 with 2 X on cation sites and 2 anion vacancies, in a cell of 32 formula units, as a (111) film at +2% strain: the element X changes", "Hf0.5Zr0.5O2 with 2 Ca on cation sites and 2 anion vacancies, in a cell of 32 formula units, as a (111) film: the strain changes", "Fluorite oxides with 2 Ca on cation sites and 2 anion vacancies, in a cell of 32 formula units, as a (111) film at +2% strain: the host changes"], "method": "Plane-wave PAW DFT in our DFT code, at 0 K, in a neutral periodic cell of 32 formula units, Hf15Zr15Ca2O62, with a smooth cutoff centred at 570 eV (510 in HSE06). Structures were searched with the learned potential PET-MAD, and relaxed on the forces of r²SCAN+rVV10. The cations are in one fixed quasi-random arrangement. Vacancies and guest anions are on the lowest sites that a search of each stress-free phase found. The search for the tetragonal phase leans against forms in which Hf and Zr lose their eighth bond, so such a form can lie lower. The film is a bulk cell with no surfaces, whose plane is held at this strain from the same composition's stress-free polar phase (positive is tensile). It can stretch and shear out of that plane. The other phases are clamped to that plane, each in the lowest of the orientations that fit it best. One that wasn't found may last in an orientation that fits less well. Values in r²SCAN, PBEsol and LDA are each relaxed again in that functional, on its own lattice. Gaps are between the last filled and the first empty level on four k-points that include Γ, after a search for lower electronic states, and HSE06's are on the r²SCAN+rVV10 structures. Optical permittivities and Born charges are by perturbation theory, on k-points that our DFT code refines. The ions' harmonic response, the stiffness and the Berry phases are by finite differences on the k-point (¼, ¼, ¼).", "definitions": "Permittivities are relative and at fixed strain, stiffnesses are at fixed field, and piezoelectric constants are the proper ones. All are those of one domain, with no part from moving walls, hopping defects or a change of phase. Axes 1, 2 and 3 are x, y and z, which lie along or near each cell's a, b and c. In the polar phase a is the long axis, and c points along the polarisation as counted from the fluorite structure. The tetragonal phase has a cell like the fluorite's, and its fourfold axis is that of its largest shift, which is usually a. d33f is along the normal of the film, with the plane across it clamped. A mean is a third of the trace. Stiffnesses are the slopes of the stress in the strained state, and C13 is that of σ3. The effective polar frequency is that at which one vibration with all the Born charges' strength would give the ions' part of the permittivity. The shifts are means along axis 3, for a field or a strain along it, and linearity is tested only there. Coordinations are Hoppe's effective ones.", "known_errors": ["Mean errors of r²SCAN+rVV10 against measurements at room temperature, with marks that were set beforehand: monoclinic and polar fluorites' static permittivity, 17% on 4 values (mark 25%); bulk yttria-stabilised zirconia's static permittivity, 21% on 4 values (mark 20%) and 44% on 1 change with doping, which misses; doped tetragonal and cubic films' static permittivity, 41% on 6 values (mark 25%), which misses; yttria-stabilised zirconia's optical permittivity, 9% on 1 value (mark 10%).", "For HfO2 and its alloys alone, the sizes were off by these amounts: static permittivity −31 to +145% (8 values).", "For ZrO2 and its alloys alone, the sizes were off by these amounts: static permittivity −11 to +27% (6 values); optical permittivity +9% (1 value).", "Laboratories differ by up to about half on these permittivities. Stiffnesses, piezoelectric constants, strained films and uncompensated vacancies weren't checked against measurements.", "Against denser k-meshes, in one or two doped cells, the semilocal permittivities, stiffnesses and e33 moved by 0.2% at most, and the shears' e by under 2%, but the one k-point splits tetragonal HfO2's two equal principal values by up to 6%.", "In 16 polar cells VASP, along our DFT code's patterns of shifts, differed on average by 2.9% in the ions' part of ε33, 3.7% in e33 and 0.6% in C33.", "In 3 doped hafnias, the standard deviation between two or three quasi-random arrangements was 0 to 2% in the monoclinic phase's mean static permittivity, 1 to 5% in the polar one's, 18 to 39% in the tetragonal one's and 7 to 43% in e33.", "In 5 doped zirconias, the standard deviation between two or three quasi-random arrangements was 0 to 1% in the monoclinic phase's mean static permittivity, 1 to 10% in the polar one's, 2 to 7% in the tetragonal one's and 3 to 32% in e33."], "doubts": ["Some of these results are doubtful; see the notes after them."], "phases": {"polar orthorhombic (Pca2₁)": {"mean_static_permittivity": {"r²SCAN+rVV10": 26.2, "r²SCAN": 27.0, "PBEsol": 27.9, "LDA": 26.0}, "static_permittivity_normal_to_the_film": {"r²SCAN+rVV10": 26.3, "r²SCAN": 26.7, "PBEsol": 28.3, "LDA": 26.1}, "static_permittivity_11_22_33": {"r²SCAN+rVV10": [21.9, 26.7, 30.0], "r²SCAN": [22.3, 27.8, 31.0], "PBEsol": [23.4, 28.8, 31.4], "LDA": [22.0, 26.9, 29.1]}, "mean_optical_permittivity": {"r²SCAN+rVV10": 4.75, "r²SCAN": 4.72, "PBEsol": 5.17, "LDA": 5.18}, "e33_C_per_m2": {"r²SCAN+rVV10": -0.85, "r²SCAN": -0.85, "PBEsol": -0.79, "LDA": -0.78}, "e31_C_per_m2": {"r²SCAN+rVV10": -1.25, "r²SCAN": -1.8, "PBEsol": -1.15, "LDA": -0.68}, "e32_C_per_m2": {"r²SCAN+rVV10": -1.66, "r²SCAN": -1.77, "PBEsol": -1.61, "LDA": -1.37}, "e15_C_per_m2": {"r²SCAN+rVV10": -0.1, "r²SCAN": -0.23, "PBEsol": -0.08, "LDA": 0.01}, "e24_C_per_m2": {"r²SCAN+rVV10": 0.77, "r²SCAN": 0.72, "PBEsol": 0.84, "LDA": 0.87}, "d33f_pm_per_V": {"r²SCAN+rVV10": 3.43, "r²SCAN": 3.09, "PBEsol": 4.75, "LDA": 3.26}, "C11_C22_C33_GPa": {"r²SCAN+rVV10": [286, 362, 369], "r²SCAN": [258, 355, 363], "PBEsol": [270, 347, 354], "LDA": [320, 373, 378]}, "C23_C13_C12_GPa": {"r²SCAN+rVV10": [118, 88, 114], "r²SCAN": [113, 75, 98], "PBEsol": [115, 86, 110], "LDA": [127, 106, 131]}, "C44_C55_C66_GPa": {"r²SCAN+rVV10": [73, 57, 86], "r²SCAN": [71, 49, 81], "PBEsol": [67, 51, 80], "LDA": [73, 63, 90]}, "gap_eV": {"r²SCAN+rVV10": 4.01, "r²SCAN": 4.05, "PBEsol": 3.59, "LDA": 3.6, "HSE06": 5.14}, "lattice_constants_A": {"r²SCAN+rVV10": [5.288, 5.089, 5.134], "r²SCAN": [5.306, 5.101, 5.148], "PBEsol": [5.279, 5.083, 5.127], "LDA": [5.225, 5.046, 5.085]}, "what_explains_them_in_r²SCAN+rVV10": {"angles_deg": [91.4, 91.6, 91.5], "volume_per_cation_site_A3": 34.51, "density_g_per_cm3": 7.696, "by_element": {"Ca": {"coordination": 5.9, "bond_A": 2.327, "bader_charge_e": 1.59, "mean_born_charge_e": 2.52, "shift_against_O_pm_per_MV_per_cm": 1.3, "shift_against_O_pm_per_percent_of_strain": -1.3}, "Hf": {"coordination": 6.5, "bond_A": 2.133, "bader_charge_e": 2.73, "mean_born_charge_e": 5.18, "shift_against_O_pm_per_MV_per_cm": 1.04, "shift_against_O_pm_per_percent_of_strain": -0.76}, "Zr": {"coordination": 6.4, "bond_A": 2.146, "bader_charge_e": 2.68, "mean_born_charge_e": 5.27, "shift_against_O_pm_per_MV_per_cm": 1.19, "shift_against_O_pm_per_percent_of_strain": -0.66}, "O": {"coordination": 3.3, "bond_A": 2.145, "bader_charge_e": -1.36, "mean_born_charge_e": -2.61}}, "mean_stress_in_the_plane_GPa": 5.8, "anions'_mean_polar_shift_A": 0.239, "vacancies'_and_guest_anions'_sites": [{"what": "anion vacancy", "bonded_sites": ["Ca", "Hf", "Zr"], "nearest_dopant_A": 2.1, "nearest_vacancy_A": 7.1}, {"what": "anion vacancy", "bonded_sites": ["Ca", "Hf", "Zr"], "nearest_dopant_A": 2.0, "nearest_vacancy_A": 7.1}], "effective_polar_frequency_per_cm": 273, "ions'_part_of_the_permittivity_33": {"linear": 25.3, "between fields of ±1 MV/cm": 25.3}, "with_the_ions_clamped": {"e33_C_per_m2": 0.52, "C33_GPa": 408}, "ions'_part_of_e33_C_per_m2": {"linear": -1.37, "between strains of ±0.5%": -1.37}}}, "tetragonal (P4₂/nmc)": {"orientation": "It has its fourfold axis at about 55° to the film's normal.", "mean_static_permittivity": {"r²SCAN+rVV10": 32.0, "r²SCAN": 31.4, "PBEsol": 37.3, "LDA": 30.0}, "static_permittivity_normal_to_the_film": {"r²SCAN+rVV10": 23.9, "r²SCAN": 26.9, "PBEsol": 25.4, "LDA": 23.9}, "static_permittivity's_principal_values": {"r²SCAN+rVV10": [23.0, 28.5, 44.6], "r²SCAN": [24.4, 30.2, 39.6], "PBEsol": [24.6, 30.3, 57.0], "LDA": [23.3, 29.4, 37.2]}, "mean_optical_permittivity": {"r²SCAN+rVV10": 4.76, "r²SCAN": 4.73, "PBEsol": 5.18, "LDA": 5.19}, "gap_eV": {"r²SCAN+rVV10": 4.34, "r²SCAN": 4.36, "PBEsol": 3.82, "LDA": 3.84, "HSE06": 5.47}, "lattice_constants_A": {"r²SCAN+rVV10": [5.215, 5.117, 5.12], "r²SCAN": [5.235, 5.128, 5.135], "PBEsol": [5.205, 5.111, 5.112], "LDA": [5.152, 5.069, 5.075]}, "share_of_Hf_and_Zr_with_eight_bonds_of_those_that_vacancies_allow": {"r²SCAN+rVV10": 0.31, "r²SCAN": 0.22, "PBEsol": 0.31, "LDA": 0.31}, "what_explains_them_in_r²SCAN+rVV10": {"angles_deg": [91.3, 92.6, 92.0], "volume_per_cation_site_A3": 34.09, "density_g_per_cm3": 7.79, "by_element": {"Ca": {"coordination": 6.7, "bond_A": 2.374, "bader_charge_e": 1.6, "mean_born_charge_e": 2.5, "shift_against_O_pm_per_MV_per_cm": 0.99}, "Hf": {"coordination": 6.5, "bond_A": 2.129, "bader_charge_e": 2.73, "mean_born_charge_e": 5.19, "shift_against_O_pm_per_MV_per_cm": 1.56}, "Zr": {"coordination": 6.7, "bond_A": 2.158, "bader_charge_e": 2.69, "mean_born_charge_e": 5.31, "shift_against_O_pm_per_MV_per_cm": 1.32}, "O": {"coordination": 3.4, "bond_A": 2.151, "bader_charge_e": -1.36, "mean_born_charge_e": -2.62}}, "mean_stress_in_the_plane_GPa": 3.8, "anions'_mean_tetragonal_shift_along_a_b_c_A": [0.24, 0.01, 0.07], "vacancies'_and_guest_anions'_sites": [{"what": "anion vacancy", "bonded_sites": ["Ca", "Hf", "Zr", "Zr"], "nearest_dopant_A": 2.1, "nearest_vacancy_A": 5.8}, {"what": "anion vacancy", "bonded_sites": ["Hf", "Zr", "Zr", "Zr"], "nearest_dopant_A": 4.4, "nearest_vacancy_A": 5.8}], "effective_polar_frequency_per_cm": 243, "ions'_part_of_the_permittivity_33": {"linear": 30.2, "between fields of ±1 MV/cm": 34.4}}}, "monoclinic (P2₁/c)": {"orientation": "It has its long axis (when stress-free) at about 55° to the film's normal, its twofold axis at about 55° to the film's normal and the normal within its obtuse angle.", "mean_static_permittivity": {"r²SCAN+rVV10": 19.2, "r²SCAN": 19.5, "PBEsol": 20.0, "LDA": 18.9}, "static_permittivity_normal_to_the_film": {"r²SCAN+rVV10": 20.0, "r²SCAN": 20.4, "PBEsol": 20.8, "LDA": 19.6}, "static_permittivity's_principal_values": {"r²SCAN+rVV10": [16.6, 20.0, 20.9], "r²SCAN": [16.6, 20.6, 21.4], "PBEsol": [17.0, 21.2, 21.9], "LDA": [16.4, 19.8, 20.6]}, "mean_optical_permittivity": {"r²SCAN+rVV10": 4.73, "r²SCAN": 4.7, "PBEsol": 5.13, "LDA": 5.15}, "gap_eV": {"r²SCAN+rVV10": 4.11, "r²SCAN": 4.22, "PBEsol": 3.69, "LDA": 3.61, "HSE06": 5.25}, "lattice_constants_A": {"r²SCAN+rVV10": [5.138, 5.329, 4.973], "r²SCAN": [5.159, 5.339, 4.987], "PBEsol": [5.131, 5.326, 4.963], "LDA": [5.08, 5.288, 4.923]}, "what_explains_them_in_r²SCAN+rVV10": {"angles_deg": [90.5, 95.3, 90.5], "volume_per_cation_site_A3": 33.89, "density_g_per_cm3": 7.835, "by_element": {"Ca": {"coordination": 5.8, "bond_A": 2.29, "bader_charge_e": 1.58, "mean_born_charge_e": 2.59, "shift_against_O_pm_per_MV_per_cm": 0.74}, "Hf": {"coordination": 6.6, "bond_A": 2.12, "bader_charge_e": 2.71, "mean_born_charge_e": 5.14, "shift_against_O_pm_per_MV_per_cm": 0.54}, "Zr": {"coordination": 6.5, "bond_A": 2.132, "bader_charge_e": 2.67, "mean_born_charge_e": 5.2, "shift_against_O_pm_per_MV_per_cm": 0.58}, "O": {"coordination": 3.3, "bond_A": 2.129, "bader_charge_e": -1.35, "mean_born_charge_e": -2.59}}, "mean_stress_in_the_plane_GPa": -2.1, "vacancies'_and_guest_anions'_sites": [{"what": "anion vacancy", "bonded_sites": ["Ca", "Hf", "Zr"], "nearest_dopant_A": 2.1, "nearest_vacancy_A": 7.3}, {"what": "anion vacancy", "bonded_sites": ["Ca", "Hf", "Zr"], "nearest_dopant_A": 2.1, "nearest_vacancy_A": 7.3}], "effective_polar_frequency_per_cm": 336, "ions'_part_of_the_permittivity_33": {"linear": 15.2, "between fields of ±1 MV/cm": 15.2}}}}, "changes": {"from": "Hf0.5Zr0.5O2 with Ca on 6.25% of the cation sites and compensating vacancies on 3.12% of the O sites, as a (111) film at 0% biaxial strain", "the polar phase's static permittivity normal to the film": {"r²SCAN+rVV10": 3.0, "r²SCAN": 2.8, "PBEsol": 3.8, "LDA": 2.6, "methods_agree_on_the_sign": "yes"}, "the polar phase's e33, in C/m²": {"r²SCAN+rVV10": 0.31, "r²SCAN": 0.12, "PBEsol": 0.26, "LDA": 0.46, "methods_agree_on_the_sign": "yes"}, "the polar phase's d33 with its plane clamped, in pm/V": {"r²SCAN+rVV10": 5.14, "r²SCAN": 4.97, "PBEsol": 6.37, "LDA": 4.3, "methods_agree_on_the_sign": "yes"}, "the tetragonal phase's static permittivity normal to the film, with its fourfold axis at about 55° to the film's normal": {"r²SCAN+rVV10": -7.5, "r²SCAN": -6.1, "PBEsol": -6.5, "LDA": -5.3, "methods_agree_on_the_sign": "yes", "note": "In at least one method the other case's tetragonal cell is far from its pure phase."}}, "r²SCAN+rVV10_structure_of_the_polar_phase": {"cell_A": [[10.575, -0.116, -0.144], [-0.149, 10.176, -0.144], [-0.149, -0.116, 10.267]], "fractional_positions": {"Ca": "0.9899 0.9931 0.9928; 0.7628 0.4918 0.7433", "Hf": "0.9826 0.9872 0.5070; 0.0188 0.7570 0.2477; 0.9812 0.4918 0.5010; 0.0126 0.2599 0.7481; 0.7350 0.7575 0.4994; 0.7332 0.2552 0.5038; 0.4953 0.7597 0.7343; 0.5127 0.7567 0.2490; 0.4923 0.4914 0.0028; 0.4865 0.4852 0.5037; 0.5176 0.2575 0.7494; 0.2647 0.9929 0.2515; 0.2362 0.7566 0.0012; 0.2316 0.7582 0.4991; 0.2528 0.2631 0.9916", "Zr": "0.0152 0.7537 0.7497; 0.9844 0.4884 0.9935; 0.9996 0.2631 0.2601; 0.7658 0.9902 0.7473; 0.7712 0.9969 0.2586; 0.7433 0.7690 0.0176; 0.7659 0.4981 0.2518; 0.7386 0.2586 0.0035; 0.4879 0.9864 0.9955; 0.4829 0.9914 0.4987; 0.5159 0.2570 0.2494; 0.2572 0.9933 0.7548; 0.2685 0.4935 0.7482; 0.2656 0.4919 0.2476; 0.2322 0.2536 0.4981", "O": "0.8515 0.8478 0.8710; 0.8832 0.8522 0.6257; 0.8631 0.8583 0.3797; 0.8823 0.8542 0.1361; 0.9374 0.5957 0.8305; 0.8258 0.5956 0.5521; 0.9362 0.5925 0.3194; 0.8145 0.5930 0.0638; 0.8760 0.3389 0.8809; 0.8877 0.3510 0.6190; 0.8593 0.3567 0.3744; 0.8886 0.3721 0.1304; 0.9276 0.0905 0.8002; 0.8122 0.0839 0.5653; 0.9342 0.0947 0.3387; 0.8402 0.1186 0.1013; 0.6070 0.8585 0.8754; 0.6270 0.8859 0.6251; 0.6104 0.8907 0.3760; 0.6380 0.9030 0.1258; 0.5837 0.6451 0.5927; 0.6805 0.6626 0.3207; 0.5736 0.6589 0.0775; 0.6127 0.3854 0.8809; 0.6253 0.3794 0.6186; 0.6135 0.3951 0.3751; 0.6381 0.3924 0.1263; 0.6743 0.1426 0.8365; 0.5720 0.1480 0.5833; 0.6778 0.1572 0.3285; 0.5679 0.1544 0.0777; 0.3597 0.8581 0.8709; 0.3770 0.8630 0.6211; 0.3606 0.8554 0.3710; 0.3901 0.8595 0.1212; 0.4532 0.5941 0.8294; 0.3325 0.6038 0.5832; 0.4331 0.5936 0.3282; 0.3218 0.5894 0.0740; 0.3690 0.3608 0.8710; 0.3850 0.3565 0.6241; 0.3600 0.3602 0.3736; 0.3917 0.3602 0.1229; 0.4244 0.0974 0.8302; 0.3161 0.0947 0.5761; 0.4286 0.0962 0.3286; 0.3058 0.0938 0.0767; 0.1202 0.8792 0.8716; 0.1321 0.8927 0.6230; 0.1124 0.8903 0.3785; 0.1427 0.8822 0.1309; 0.1900 0.6520 0.8261; 0.0774 0.6531 0.5763; 0.1843 0.6534 0.3270; 0.0779 0.6461 0.0818; 0.1231 0.3936 0.8748; 0.1371 0.3929 0.6235; 0.1089 0.3942 0.3737; 0.1342 0.3492 0.1216; 0.1681 0.1495 0.8429; 0.0712 0.1558 0.5768; 0.1734 0.1539 0.3166"}}, "notes_on_the_results": {"doubts": ["In every method the tetragonal cell has distorted with the cell's own period, and only 22 to 31% of the Hf and Zr that could have eight bonds keep them. That can halve its permittivity."]}, "run_times": ["one phase's search with PET-MAD, and its r²SCAN+rVV10 relaxations in our DFT code, 3 runs (94 atoms): 1,163 to 1,721 s each on 4 vCPUs (AMD EPYC).", "one phase's search with PET-MAD, and its r²SCAN+rVV10 relaxations in our DFT code, 3 runs (94 atoms): 2,036 to 2,954 s each on 8 vCPUs (AMD EPYC).", "one phase's r²SCAN+rVV10 relaxations in our DFT code as a clamped film, with starts and steps from PET-MAD, 3 runs (94 atoms): 177 to 2,556 s each on 8 vCPUs (Intel Xeon).", "r²SCAN+rVV10 relaxations and responses to fields and strains, for 3 phases, in our DFT code (94 atoms): 4,416 s on 16 vCPUs (Intel Xeon).", "the phases relaxed again in r²SCAN, in our DFT code, with steps from PET-MAD (94 atoms): 909 s on 8 vCPUs (Intel Xeon).", "r²SCAN relaxations and responses to fields and strains, for 3 phases, in our DFT code (94 atoms): 4,075 s on 16 vCPUs (Intel Xeon).", "the phases relaxed again in PBEsol, in our DFT code, with steps from PET-MAD (94 atoms): 365 s on 8 vCPUs (Intel Xeon).", "PBEsol relaxations and responses to fields and strains, for 3 phases, in our DFT code (94 atoms): 3,704 s on 16 vCPUs (Intel Xeon).", "the phases relaxed again in LDA, in our DFT code, with steps from PET-MAD (94 atoms): 298 s on 8 vCPUs (Intel Xeon).", "LDA relaxations and responses to fields and strains, for 3 phases, in our DFT code (94 atoms): 1,065 s on 16 vCPUs (AMD EPYC).", "HSE06 single points in our DFT code, with a search for lower electronic states (94 atoms): 30 s on one H100."]}